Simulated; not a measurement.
{"material": "amorphous Ti₈₄Te₁₆ oxide", "nominal_atomic_percent": {"O": 66.67, "Te": 5.33, "Ti": 28.0}, "how_its_cells_were_made": "The learned potential PET-MAD-S 1.6 cooled 6 melts of about 100 atoms (starting temperature 2900 to 3200 K) at 63 to 71 K/ps, with its pressure corrected to DFT's, to 45% of their starting temperature, and then to 300 K in a few ps. VASP, in r²SCAN+rVV10 without spin, then relaxed each glass's atoms and volume at 0 K. Springs kept the hot anions from pairing. So fast a quench leaves more disorder than a real glass has, and the composition may really crystallise or unmix.", "cell": "Number 4 of 6. One cell's values scatter about the glass's.", "atoms_in_the_cell": {"O": 66, "Te": 5, "Ti": 28}, "structure": {"method": "A learned potential's quench, last relaxed in r²SCAN+rVV10 by our DFT code.", "cubic_cell_side_angstrom": 10.576, "positions_angstrom": {"O": [[10.53, 4.86, 9.38], [6.16, 2.32, 7.99], [3.02, 0.46, 7.1], [0.91, 5.43, 1.12], [1.67, 4.38, 3.72], [9.99, 8.52, 4.4], [3.83, 8.04, 4.92], [4.98, 0.73, 0.01], [8.96, 6.78, 10.11], [5.58, 10.48, 8.16], [7.89, 2.05, 3.32], [10.54, 6.04, 6.66], [1.17, 1.86, 2.31], [8.19, 0.37, 8.47], [1.14, 2.96, 8.32], [4.45, 6.12, 2.97], [10.15, 7.6, 1.62], [6.99, 7.04, 1.05], [1.46, 9.85, 8.88], [3.62, 2.21, 8.9], [4.42, 3.32, 4.03], [3.52, 0.46, 2.78], [8.26, 9.24, 2.4], [4.55, 8.84, 1.75], [1.83, 9.7, 4.62], [7.68, 10.09, 5.06], [6.34, 8.28, 6.6], [4.96, 3.88, 10.1], [10.54, 1.12, 9.58], [1.6, 8.37, 6.79], [0.14, 0.78, 7.13], [8.19, 4.47, 1.0], [2.74, 3.52, 1.16], [3.96, 2.96, 6.62], [9.56, 8.71, 7.3], [7.56, 1.96, 0.15], [10.07, 0.68, 4.31], [4.06, 8.41, 9.83], [6.35, 6.27, 5.1], [4.79, 10.21, 5.61], [6.97, 9.65, 10.56], [1.57, 4.28, 6.26], [2.36, 7.57, 2.55], [7.47, 3.94, 5.89], [10.38, 2.9, 0.59], [1.14, 6.79, 4.53], [3.72, 5.34, 5.27], [5.15, 2.18, 1.87], [9.92, 3.32, 5.37], [9.2, 5.64, 4.43], [0.94, 9.96, 2.12], [6.7, 4.08, 3.36], [6.53, 7.3, 8.75], [2.23, 1.17, 0.0], [1.89, 7.91, 0.15], [6.23, 0.22, 3.1], [9.77, 3.66, 2.84], [5.98, 1.76, 5.47], [8.66, 3.25, 8.26], [1.96, 1.86, 4.88], [9.62, 9.3, 10.19], [9.34, 0.87, 1.7], [5.63, 5.2, 7.53], [2.99, 5.01, 8.44], [1.14, 6.84, 8.79], [3.82, 8.36, 7.51]], "Te": [[7.4, 5.68, 10.41], [6.99, 6.37, 6.94], [7.71, 2.33, 6.83], [6.12, 9.07, 4.79], [3.59, 7.41, 0.99]], "Ti": [[8.66, 2.66, 1.51], [1.95, 1.2, 8.72], [6.77, 0.67, 9.71], [2.98, 3.53, 5.18], [10.56, 7.88, 6.07], [8.48, 4.05, 4.15], [5.92, 2.23, 3.52], [2.32, 8.3, 8.78], [0.27, 6.6, 10.56], [1.12, 3.8, 2.0], [3.96, 2.51, 0.27], [5.3, 5.1, 4.14], [8.33, 8.5, 0.74], [10.15, 3.02, 9.28], [4.46, 3.95, 8.33], [8.47, 0.16, 3.42], [4.81, 1.2, 6.89], [0.33, 5.09, 5.02], [1.89, 0.51, 3.4], [5.35, 8.68, 8.47], [0.22, 1.68, 5.59], [2.98, 9.4, 6.0], [9.79, 10.11, 8.52], [0.54, 8.25, 2.98], [3.02, 6.7, 4.15], [1.22, 5.07, 7.98], [0.47, 0.84, 0.88], [4.99, 0.06, 1.73]]}}, "density": {"method": "The volume that VASP's r²SCAN+rVV10 gave after the learned potential's quench.", "known_error": "It was 4% from the measured density (root mean square) in 45 oxide glasses and dense films.", "g_per_cm3": 4.26}, "thermal_conductivity": {"method": "Calculated by the harmonic theory of Allen and Feldman, in r²SCAN+rVV10 without spin, by our plane-wave PAW DFT code. That relaxed the cell's atoms again at its volume, to 0.003 eV/Å, and found its force constants by perturbation theory, at 500 eV and Γ. They were interpolated to 4×4×4 wavevectors, with the long-ranged forces of the Born charges. A mode's diffusivity sums its couplings to the others by the heat flux, and we gave that sum's delta function a Gaussian's standard deviation of 1.2 meV, which is four spacings of the lower half of the modes. The modes have Bose–Einstein statistics, and the structure is frozen at every temperature. Anharmonicity, the long free paths of sound waves, any electrons' heat and a film's interfaces are left out.", "known_error": "It usually reads low, and it failed its check on films. For about 55 bulk oxide glasses at room temperature, it gave a median 0.8 of the measured value, and 0.65 to 1.1 for eight in ten. About a quarter of those were measured as diffusivities, which we multiplied by our own heat capacities. For 19 oxide and nitride films the median was 0.8 too, but that range was 0.5 to 1.6, and it predicted the changes between one laboratory's films no better than assuming none. In–Zn and In–Ga–Zn oxides read 0.45 to 0.75, and no oxide of Hf or Zr could be checked. Other temperatures are nearly unchecked, and the cold values can be much lower still, as Si₃N₄'s was at 100 K.", "cautions": ["Some of these results are doubtful; see the notes after them."], "at_300_k_w_per_m_k": 1.08, "along_x_y_and_z_at_300_k_w_per_m_k": [1.0, 1.05, 1.18], "by_temperature_w_per_m_k": {"100 K": 0.484, "150 K": 0.708, "200 K": 0.872, "250 K": 0.991, "300 K": 1.08, "400 K": 1.19, "500 K": 1.25, "600 K": 1.29}, "notes_on_the_results": {"cautions": ["In this cell, some interpolated modes away from Γ are imaginary, and are left out."]}}, "dielectric_response": {"method": "Perturbation theory in r²SCAN+rVV10 by our DFT code, on a shifted 2×2×2 mesh, with the ions' part from the harmonic modes at Γ. One soft mode can dominate that part in a cell.", "known_error": "These weren't themselves checked against measurements. In 356 oxide cells both constants were a median 2% above those of a method in VASP, whose static constant erred by about 25% against measured oxides. That one was 1.6 to 1.8 times too high for five of nine films with much La or Zr, and only 0.4 to 0.6 of the four highest measured constants, those of Nb₂O₅, SrTa₂O₆, LaLuO₃ and a bismuth borate.", "electronic_dielectric_constant": 5.49, "static_dielectric_constant": 35.8, "mean_born_charges_e": {"O": -2.62, "Te": 4.82, "Ti": 5.31}}, "run_times": ["r²SCAN+rVV10 relaxation, perturbation theory with a field and Allen–Feldman sums in our DFT code (99 atoms): 605 s on 16 vCPUs (AMD EPYC)."]}